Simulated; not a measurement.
{"formula": "Sc2Pd2Au", "space_group": "C2/c", "property": "optical response and colour of a metal", "method": {"name": "r²SCAN", "program": "dft", "known_error": "In our tests on 21 metals, its reflectance near 633 nm missed the measured one by 4 percentage points in the median, but by 19 to 28 in copper, TiN and AuAl₂, and in an earlier test by 38 in VN."}, "notes": ["The spectrum is that of independent particles, without local fields or spin–orbit coupling. The free electrons' damping isn't calculated, but taken as 0.1 eV. The transitions between bands are smeared by 0.1 eV, and their lifetimes, which would smooth peaks and dips, are left out.", "A reflectance is a flat surface's at normal incidence, and the colour is that of its mirror reflection in daylight. They and ε are means over polarisations. The film is free-standing and has that mean ε, and the sunlight is AM1.5G. The sphere is far smaller than the wavelength, and a value for a range is a mean over photon energy. The dip is the lowest clear local minimum from 390 to 750 nm, and its place is only rough.", "r²SCAN puts the filled d bands of Au too high, so any transitions from them begin too low, in a true metal by some tenths of an eV.", "The lowest plasmon is taken as the first energy at which ε₁ rises through zero with an ε₂ under 2, or under 5 if that zero is sharp. The strongest peak of energy loss can lie far higher. Over 8 eV ε₁ often grazes zero, so the plasmon can be many eV wide, and another zero could have counted. Its energy hasn't been tested against measurement."], "values": {"unscreened_plasma_energy_of_free_electrons_eV": 3.31, "least_unscreened_plasma_energy_over_polarisations_eV": 2.41, "polarisation_of_plasmon_and_onset": "in the direction in which the crystal conducts best", "lowest_plasmon_eV": 11.31, "interband_onset_eV": null, "reflectance_percent": {"450 nm": 41, "550 nm": 47, "633 nm": 49, "650 nm": 50}, "permittivity_at_633_nm": {"ε1": -0.22, "ε2": 15}, "dip_in_reflectance": {"wavelength_nm": 480, "reflectance_percent": 41}, "interband_ε2": {"0.5 eV": 75, "0.75 eV": 48, "1 eV": 29, "1.25 eV": 22, "1.5 eV": 20, "2 eV": 14, "3 eV": 12, "5 eV": 8.3}, "plasmonic_quality_−ε1/ε2_at_633_nm": 0.02, "colour_CIELAB": {"L*": 74, "a*": 1, "b*": 6, "C*": 6}, "sunlight_absorbed_by_an_opaque_piece_percent": 45, "daylight_through_a_10_nm_film_percent": 32, "width_of_hyperbolic_range_eV": 0.0, "absorption_of_a_small_sphere_in_water_um2_per_um3": {"400 to 700 nm": 17, "700 to 1350 nm": 6.4}, "mean_interband_ε2_from_800_to_2500_nm": 35}, "structure": {"cell": {"a": 9.598, "b": 5.361, "c": 7.511, "beta": 111.76}, "sites": [["Sc", "8f", 0.1627, 0.147, 0.1487], ["Pd", "8f", 0.1229, 0.3692, 0.4785], ["Au", "4e", 0, 0.7835, 0.25]], "relaxed_in": "r²SCAN", "starting_structure": "a calculated one from the Alexandria database"}, "ground_state": {"method": "r²SCAN", "program": "dft", "energy_above_hull_meV_per_atom": 71, "magnetic_order": "none"}, "notes_on_the_results": {"notes": ["The free electrons' plasma energy is 3.31 eV (3.8 at 10° from c, 3.6 along b and 2.4 nearly perpendicular to the bc plane). The plasmon is given for light polarised in the direction in which the crystal conducts best. That polarisation's ε₁ first rises through zero at 2.00 eV, but with an ε₂ of 13 that is too damped to count as a plasmon. The lowest zero that is sharp, or has little loss, is the plasmon at 11.31 eV.", "Up to 8 eV, the mean ε₂ of the transitions between bands has a local peak of 14 at 3.4 eV. For light polarised in the direction in which the crystal conducts best, the ε₂ of the transitions between bands is already over 1 at 0.3 eV, the lowest energy that is looked at, so no onset is given. A clear window, in which it stays under 1 just above the plasmon, is looked for only where the plasmon lies under 5 eV.", "At 633 nm, by axis, ε is −2.6 + 13i along b, −0.42 + 13i at 10° from c and 2.3 + 17i at 11° from a. Depending on the polarisation, the reflectance runs from 46 to 51%, a contrast of 5 points.", "The absorption of a small sphere of it in water has no strong, clear peak between 0.5 and 5 eV, but rises to 65 μm² per μm³ by 5 eV. The sphere's plasmon needs ε₁ near −3.5 and a small ε₂.", "From 1.13 eV to 2.48 eV, ε₁ is negative for one polarisation and positive for another, and that is the widest of several such stretches. But to count as hyperbolic it has to be larger in size than ε₂ in both, and no such range is 0.05 eV wide. Within that stretch it comes nearest at 1.48 eV, where ε is −9.6 + 23i along b and 5.3 + 22i at 13° from a."]}, "run_times": {"this_property": ["r²SCAN single point with independent-particle optics (10 atoms, 320 k-points, 160-point k-mesh for the optics, 172 bands, k·p interpolation between the k-points): 83 s on 4 vCPUs (AMD EPYC)."]}}